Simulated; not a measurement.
{"formula": "FeRh3Ga2", "space_group": "P4/mmm", "property": "plasma frequency and Fermi velocity", "method": {"name": "r²SCAN", "program": "The DFT code and BoltzTraP2 26.3.1", "known_error": "In our tests on 28 metals, its plasma frequencies missed the measured ones by 13% in the median and were mostly too high, most of all in the magnets Fe and FeSn, at 1.7 and 2.6 times the measured."}, "notes": ["BoltzTraP2 interpolated the bands from 576 irreducible k-points. The sums over the Fermi surface are at 300 K, without spin–orbit coupling. The plasma frequency is Drude's, unscreened. All electrons are taken to have one mean free path λ, which isn't calculated. Correlations that make electrons heavier are left out.", "These are the figures of the magnetic order that is given, and can change much with that order.", "The remaining notes are on the crystal's structure and ground state.", "r²SCAN puts the magnetic metals Cr, Fe and Co too low in energy beside many of their compounds, so one that has been made can seem unstable, most of all where that element is among its competing phases.", "r²SCAN can give a metal moments that are too large, or that the real one lacks, and can choose the wrong order."], "caution": "The crystal's structure or ground state is in some doubt; see the notes after the results.", "structure": {"cell": {"a": 2.999, "c": 8.977}, "sites": [["Fe", "1a", 0, 0, 0], ["Rh", "1d", 0.5, 0.5, 0.5], ["Rh", "2h", 0.5, 0.5, 0.1681], ["Ga", "2g", 0, 0, 0.3312]], "relaxed_in": "r²SCAN", "starting_structure": "a calculated one from the Alexandria database"}, "values": {"plasma_frequency_eV": 4.28, "rms_fermi_velocity_1e5_m_per_s": 5.2, "resistivity_times_mean_free_path_1e-16_ohm_m2": 17.7, "lowest_plasma_frequency_eV": 3.73, "highest_plasma_frequency_eV": 4.53, "resistivity_times_mean_free_path_along_best_axis_1e-16_ohm_m2": 14.7, "resistivity_times_mean_free_path_along_worst_axis_1e-16_ohm_m2": 30.3, "spin_polarisation_of_current_percent": 61}, "ground_state": {"method": "r²SCAN", "program": "dft", "energy_above_hull_meV_per_atom": 27, "magnetic_order": "ferromagnetic"}, "notes_on_the_results": {"notes": ["The plasma frequency is 4.53 eV in the ab plane and 3.73 along c, with a root mean square of 4.28.", "The resistivity times λ is 14.7 × 10⁻¹⁶ Ω m² in the ab plane and 30.3 along c, with a harmonic mean of 17.7.", "The mean plasma frequency is 3.85 eV for the majority spin and 1.88 eV for the minority spin, which add in squares. In these sums the two spins have 0.09 and 0.26 states per eV and atom, with root-mean-square velocities of 9.27 and 2.65 × 10⁵ m/s. With one relaxation time, the current's spin polarisation is 61%, in favour of the majority spin.", "The remaining notes are on the crystal's structure and ground state.", "Another structure of this formula, one built by analogy with a form of TmRh₃Ga₂, in space group P-3m1, lies 26 meV per atom below the crystal."]}, "run_times": {"this_property": ["r²SCAN single point with band energies (6 atoms, 1,152 k-points, bands at 105 k-points, spin-polarised): 28 s on 4 vCPUs (AMD EPYC).", "r²SCAN single point with band energies, 4 runs (6 atoms, 1,152 k-points, spin-polarised): from 12 s (bands at 234 k-points) to 18 s (bands at 320 k-points) on 16 vCPUs, summing to 58 s.", "BoltzTraP2, band interpolation and Boltzmann transport, 3 runs (6 atoms): from 22 s (14 bands, 105 irreducible k-points) to 27 s (14 bands, 234 irreducible k-points) on 4 vCPUs (Intel Xeon), summing to 75 s.", "Together these used 22 vCPU-minutes."]}}